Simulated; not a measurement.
{"formula": "Rb2HgNpCl6", "space_group": "R-3", "property": "relaxed structure and formation energy", "method": {"name": "r²SCAN+rVV10", "program": "dft", "known_error": "On compounds of Pa to Cm in our tests, with or without rVV10, it missed over 50 measured formation enthalpies by 0.07 to 0.08 eV per atom and 147 volumes by 2.2% on average."}, "notes": ["A learned potential took the relaxation's first steps, and DFT finished it. No distortion of lower symmetry was looked for, except any that an order of spins or orbitals brings, so the crystal may be unstable against one.", "The values with spin–orbit coupling rest on a further run, with no atom moved and the spins started along c. All the others leave it out. With Pa to Cm we haven't tested the coupling's effect on the formation energy against measurement, and it can differ much between functionals and between programs.", "The hull is built from a list of measured and predicted phases of these elements, in the same method. Most of those were relaxed by a learned potential and then loosely by DFT, which in a few left the potential's cell as it was.", "In our tests the cohesive energies of Th to Cm missed by up to 1 eV per atom.", "The formation energy is relative to bcc Rb, solid Hg, α-Np and Cl₂ molecules.", "Our list of phases has no other structure of this formula, so none was compared.", "A partly filled 5f shell has several states in r²SCAN, and a calculation can end in one that is up to 0.1 eV per atom above the lowest, with another gap and another ranking of the magnetic orders.", "The moments on neptunium are the spins alone, without the orbital moment, which opposes the spin and is usually as large or larger. The real moments on neptunium, and their order, may be quite different, or they may vanish.", "Neptunium has no stable isotope, so this crystal is radioactive.", "With spin–orbit coupling a gap in r²SCAN+rVV10 is usually too narrow, so it needn't be nearer the real one than the gap without.", "r²SCAN+rVV10 can choose the wrong magnetic order, or give one to a crystal that really has none."], "caution": "Some of these results are doubtful; see the notes after them.", "values": {"formation_energy_eV_per_atom": -2.013, "energy_above_hull_meV_per_atom": 103, "cohesive_energy_eV_per_atom": 3.53, "band_gap_eV": 1.32, "gap_is_direct": false, "least_direct_gap_eV": 1.35, "density_g_per_cm3": 4.07, "volume_Å3_per_atom": 33.49, "magnetic_order": "ferromagnetic", "kind_of_order_is_decided_in_this_method": false, "net_moment_μB_per_formula_unit": 3.0, "formation_energy_with_spin_orbit_eV_per_atom": -2.002, "band_gap_with_spin_orbit_eV": 1.21, "dimensions_of_bonding": 3, "is_polar": false, "nearest_neighbours_Å": {"Np–Cl": 2.61, "Hg–Cl": 3.34, "Rb–Cl": 3.34}, "neighbours": {"Rb": "9 Cl (3 at 3.34, 3 at 3.56 and 3 at 4.04 Å) and 1 Hg at 3.80 Å", "Hg": "6 Cl at 3.34 Å and 2 Rb at 3.80 Å", "Np": "6 Cl at 2.61 Å [NpCl₆ octahedron]", "Cl": "1 Np at 2.61 Å, 3 Rb (1 at 3.34, 1 at 3.56 and 1 at 4.04 Å) and 1 Hg at 3.34 Å"}, "lowest_mixture_of_other_formulas": [{"formula": "Rb2NpCl5", "space_group": "Pnma", "share_of_atoms": 0.8, "formation_energy_eV_per_atom": -2.46, "structure_is_by_analogy": true}, {"formula": "HgCl", "space_group": "I4/mmm", "share_of_atoms": 0.2, "formation_energy_eV_per_atom": -0.738, "structure_is_from": "the Materials Project"}], "energy_above_that_mixture_meV_per_atom": 103}, "structure": {"cell": {"a": 8.447, "c": 16.26}, "sites": [["Rb", "6c", 0, 0, 0.2338], ["Hg", "3a", 0, 0, 0], ["Np", "3b", 0, 0, 0.5], ["Cl", "18f", 0.0186, 0.2624, 0.5914]], "relaxed_in": "r²SCAN+rVV10", "before_relaxation": {"source": "a calculated one from the Alexandria database", "space_group": "R3", "cell": {"a": 8.123, "c": 22.252}, "sites": [["Rb", "3a", 0, 0, 0], ["Rb", "3a", 0, 0, 0.4745], ["Hg", "3a", 0, 0, 0.1801], ["Np", "3a", 0, 0, 0.6696], ["Cl", "9b", 0.0215, 0.7543, 0.5986], ["Cl", "9b", 0.0688, 0.3942, 0.4021]]}}, "notes_on_the_results": {"notes": ["Another state ties with parallel spins, which are shown by convention.", "The crystal's relaxation moved far from the starting structure.", "The crystal's relaxation began in space group R3 with 10 atoms in the primitive cell, and ended within 0.03 Å of the higher symmetry of space group R-3.", "Through its 6 Cl, Hg shares corners with 6 Np. Through its 6 Cl, Np shares corners with 6 Hg. That count leaves out Rb.", "The magnetic order is undecided, since the lowest states are too close to rank with confidence.", "The magnetic order is in doubt, since the runs that ranked the orders may have filled the orbitals differently.", "An earlier run with moments ended about 59 meV per atom below the ground state that is given, in a state of the electrons that the final runs didn't find again. So the crystal's energy is probably too high by about that, and the differences between its magnetic orders are in doubt.", "The band gap is indirect, from the zone-boundary point k = (0, 0, 1.5) to the zone-boundary point k = (0, 0.5, 1). Both edges of the gap belong to the majority spin. The least direct gap within one spin lies at the zone-boundary point k = (0, 0, 1.5). r²SCAN puts the filled 5f levels of neptunium too high and the empty ones too low, so the real gap may be much wider than r²SCAN's, as it was by 1.5 to 2 eV in our tests of three dioxides. Here k is in the reciprocal axes of the conventional cell."]}, "run_times": {"relaxation_and_ground_state": ["The learned potential PET-OMat, first guess at the structure, which DFT may not use (10 atoms): 14 s on 4 vCPUs (AMD EPYC).", "r²SCAN+rVV10 single point, 4 runs (10 atoms): from 40 s (3×3×3 k-mesh, spin-polarised, light settings) to 2.3 min (25 k-points, spin-polarised) on 4 vCPUs (Intel Xeon), summing to 5.0 min.", "r²SCAN+rVV10 single point, 9 runs (spin-polarised): from 42 s (20 atoms, 16 k-points, light settings) to 7.6 min (20 atoms, 75 k-points) on 16 vCPUs (Intel Xeon), summing to 20 min.", "r²SCAN+rVV10 relaxation, 6 runs (spin-polarised): from 58 s (10 atoms, 32 k-points, 2 steps) to 19 min (20 atoms, 16 k-points, 8 steps) on 16 vCPUs (Intel Xeon), summing to 43 min.", "r²SCAN+rVV10 relaxation (20 atoms, 75 k-points, spin-polarised, 2 steps): 5.0 min on 32 vCPUs (Intel Xeon).", "r²SCAN+rVV10 single point with band energies, 2 runs (10 atoms, 5×5×5 k-mesh, spin-polarised): 71 s (bands at 49 k-points) and 76 s (bands at 25 k-points) on 16 vCPUs (Intel Xeon).", "r²SCAN+rVV10 single point with band energies (10 atoms, 3×3×3 k-mesh, bands at 12 k-points, spin-polarised): 2.5 min on 4 vCPUs (Intel Xeon).", "r²SCAN+rVV10+SOC single point with band energies, 2 runs (10 atoms, 3×3×3 k-mesh): 1.9 min (bands at 12 k-points) and 9.6 min (with a search for the band edges over many further k-points) on 16 vCPUs (Intel Xeon).", "Together these used 24 vCPU-hours."]}}